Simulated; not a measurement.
{"formula": "RbCuPuS3", "space_group": "Cmcm", "property": "relaxed structure and formation energy", "method": {"name": "r²SCAN+rVV10", "program": "dft", "known_error": "On compounds of Pa to Cm in our tests, with or without rVV10, it missed over 50 measured formation enthalpies by 0.07 to 0.08 eV per atom and 147 volumes by 2.2% on average."}, "notes": ["A learned potential took the relaxation's first steps, and DFT finished it. No distortion of lower symmetry was looked for, except any that an order of spins or orbitals brings, so the crystal may be unstable against one.", "The values with spin–orbit coupling rest on a further run, with no atom moved and the spins started along c. All the others leave it out. With Pa to Cm we haven't tested the coupling's effect on the formation energy against measurement, and it can differ much between functionals and between programs.", "The hull is built from a list of measured and predicted phases of these elements, in the same method. Most of those were relaxed by a learned potential and then loosely by DFT, which in a few left the potential's cell as it was.", "In our tests the cohesive energies of 22 transition metals missed by 0.4 eV per atom on average, and a compound carries its elements' errors in proportion.", "In our tests the cohesive energies of Th to Cm missed by up to 1 eV per atom.", "The density takes Pu's mass number as 244.", "A label such as S1 counts that element's sites, in the structure's order.", "The formation energy is relative to bcc Rb, fcc Cu, distorted δ-Pu (not its usual form, antiferromagnetic in r²SCAN+rVV10, unlike the real metal) and orthorhombic S₈.", "Our list of phases has no other structure of this formula, so none was compared.", "A partly filled 5f shell has several states in r²SCAN, and a calculation can end in one that is up to 0.1 eV per atom above the lowest, with another gap and another ranking of the magnetic orders.", "The moments on plutonium are the spins alone, without the orbital moment, which opposes the spin and is usually as large or larger. The real moments on plutonium, and their order, may be quite different, or they may vanish. With five 5f electrons plutonium's real moment is about 1 μB at most, and with six it is zero, so a larger spin here doesn't mean a larger real moment.", "Plutonium has no stable isotope, so this crystal is radioactive.", "r²SCAN+rVV10 can choose the wrong magnetic order, or give one to a crystal that really has none."], "caution": "Some of these results are doubtful; see the notes after them.", "structure": {"cell": {"a": 3.985, "b": 14.242, "c": 10.271}, "sites": [["Rb", "4c", 0, 0.2587, 0.25], ["Cu", "4c", 0, 0.5359, 0.25], ["Pu", "4a", 0, 0, 0], ["S", "4c", 0, 0.9439, 0.25], ["S", "8f", 0, 0.3801, 0.5605]], "relaxed_in": "r²SCAN+rVV10", "before_relaxation": {"source": "a calculated one from the Alexandria database", "space_group": "Cmcm", "cell": {"a": 3.999, "b": 14.719, "c": 10.259}, "sites": [["Rb", "4c", 0, 0.2583, 0.25], ["Cu", "4c", 0, 0.5337, 0.25], ["Pu", "4a", 0, 0, 0], ["S", "4c", 0, 0.9442, 0.25], ["S", "8f", 0, 0.3841, 0.5601]]}}, "values": {"formation_energy_eV_per_atom": -1.505, "energy_above_hull_meV_per_atom": 0, "cohesive_energy_eV_per_atom": 4.49, "band_gap_eV": 0.26, "gap_is_direct": false, "least_direct_gap_eV": 0.49, "density_g_per_cm3": 5.57, "volume_Å3_per_atom": 24.29, "magnetic_order": "ferromagnetic", "kind_of_order_is_decided_in_this_method": false, "net_moment_μB_per_formula_unit": 4.0, "formation_energy_with_spin_orbit_eV_per_atom": -1.515, "band_gap_with_spin_orbit_eV": 0.22, "dimensions_of_bonding": 3, "is_polar": false, "nearest_neighbours_Å": {"Cu–S": 2.29, "Pu–S": 2.69, "Rb–S": 3.31}, "neighbours": {"Rb": "8 S (2 at 3.31, 4 at 3.42 and 2 at 3.63 Å)", "Cu": "4 S (2 at 2.29 and 2 at 2.38 Å) [CuS₄ tetrahedron, angles 107 to 117°]", "Pu": "6 S (2 at 2.69 and 4 at 2.70 Å) [PuS₆ octahedron, angles 85 to 95°]", "S1": "2 Cu at 2.38 Å (113° apart), 2 Pu at 2.69 Å and 2 Rb at 3.31 Å", "S2": "1 Cu at 2.29 Å, 2 Pu at 2.70 Å and 3 Rb (2 at 3.42 and 1 at 3.63 Å)"}, "shortest_distances_of_other_pairs_Å": {"Cu–Pu": 3.29, "Rb–Cu": 3.75, "Rb–Rb": 3.99, "Cu–Cu": 3.99, "Pu–Pu": 3.99}, "lowest_mixture_of_other_formulas": [{"formula": "RbCuPu2S4", "space_group": "Cmcm", "share_of_atoms": 0.333, "formation_energy_eV_per_atom": -1.74, "structure_is_from": "Alexandria"}, {"formula": "RbCu2S2", "space_group": "I4/mmm", "share_of_atoms": 0.312, "formation_energy_eV_per_atom": -0.711, "structure_is_by_analogy": true}, {"formula": "RbPu2S6", "space_group": "Immm", "share_of_atoms": 0.188, "formation_energy_eV_per_atom": -1.566, "structure_is_by_analogy": true}, {"formula": "RbPuS2", "space_group": "R-3m", "share_of_atoms": 0.167, "formation_energy_eV_per_atom": -1.953, "structure_is_by_analogy": true}], "energy_above_that_mixture_meV_per_atom": -84}, "notes_on_the_results": {"notes": ["Through its 4 S, Cu shares edges with 4 Pu, and corners with 2 Cu (Cu–S–Cu 113°). Through its 6 S, Pu shares edges with 4 Cu and 2 Pu, and corners with 2 Pu (Pu–S–Pu 145°). That count leaves out Rb.", "The relaxed crystal is itself among the listed phases, one built by analogy with a form of RbCuNpS₃.", "The magnetic order is undecided, since the lowest states are too close to rank with confidence.", "The band gap is indirect, from Γ to the zone-boundary point k = (0.5, 0.5, 0). Both edges of the gap belong to the majority spin. The least direct gap within one spin lies at a point near k = (0.22, 0, 0). r²SCAN puts the filled 5f levels of plutonium too high and the empty ones too low, so the real gap may be much wider than r²SCAN's. Here k is in the reciprocal axes of the conventional cell.", "Spin–orbit coupling changes the gap by at most a third, and on average narrows the direct gaps by under a third of the least one, so the bands are taken not to be inverted by it."]}, "run_times": {"relaxation_and_ground_state": ["The learned potential PET-OMat, first guess at the structure, which DFT may not use (12 atoms): 7 s on 4 vCPUs (AMD EPYC).", "r²SCAN+rVV10 single point, 3 runs (12 atoms, spin-polarised): from 1.7 min (48 k-points) to 2.1 min (80 k-points, light settings) on 4 vCPUs (Intel Xeon), summing to 5.5 min.", "r²SCAN+rVV10 single point, 13 runs (spin-polarised): from 15 s (12 atoms, 80 k-points, light settings) to 3.8 min (48 atoms, 36 k-points, light settings) on 16 vCPUs, summing to 13 min.", "r²SCAN+rVV10 relaxation (12 atoms, 81 k-points, spin-polarised, 6 steps): 62 s on 16 vCPUs (AMD EPYC).", "r²SCAN+rVV10 single point with band energies, 3 runs (12 atoms, spin-polarised): from 18 s (40 k-points, bands at 16 k-points) to 77 s (144 k-points, bands at 26 k-points) on 16 vCPUs, summing to 2.1 min.", "r²SCAN+rVV10+SOC single point with band energies, 2 runs (12 atoms, 40 k-points): 5.3 min (bands at 16 k-points) and 5.6 min (with a search for the band edges over many further k-points) on 16 vCPUs.", "Together these used 7.6 vCPU-hours."]}}